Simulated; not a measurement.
{"step": "Ru(cymene)* → Ru* + cymene*", "abbreviations": {"cymene": "p-cymene, C10H14"}, "face": "Ru(0001)", "about": "Part of a network of reactions for the thermal atomic layer deposition of Ru on itself. The slab was cut from the crystal at rev-vdW-DF2's lattice (a = 2.711, c = 4.276 Å), and is 6.4 Å thick, with its lowest 50% of atoms held. In rev-vdW-DF2's tests of this slab with Cl, CO and an adatom, a finer k-mesh than the energies' moved an energy of adsorption by up to 0.01 eV (0.5%), a wider cell (where the site was the same) by 0.01 eV (0.6%), and more held layers by 0.07 eV (3.3%), where the percentages are of those energies' mean size.", "method": "Plane-wave PAW DFT in our DFT code. rev-vdW-DF2 made the structures and vibrations, from starts that learned potentials proposed, and r²SCAN+rVV10, optB88-vdW and RPBE are single points on those structures. optB88-vdW is close kin to rev-vdW-DF2, so their agreement shows little, and RPBE has no dispersion, so it binds large fragments too weakly. A star marks what is adsorbed. Each fragment is alone in its cell on a clean face, where a film that grows is crowded and rough. Energies are electronic, with no zero-point energy unless they say so. The slab is Ru100, with its lowest 50 atoms held, in a cell of 1.59 nm² by 25 Å, with a dipole correction. Its k-mesh is 2×2 shifted for structures and 3×3 shifted for energies, which are extrapolated from a Gaussian smearing of 0.2 eV. Each energy had a search for lower electronic states. rev-vdW-DF2's also tested for a magnet, and the other methods have spin only where it found one. Wavenumbers are with the slab held still, so by the reduced mass the stretch of a bond to one of its atoms is too low, by up to about half where that atom is much the lighter. Reactants and products are each at their lowest found, and apart, from runs that aren't among those timed here. Atoms count as bonded within 1.22 times the sum of their covalent radii plus 0.1 Å, and hollows of different stacking aren't told apart.", "search": "The learned potential PET-MAD began 32 scans, and refined the lowest, which it also tried at 24 other places. Another learned potential climbed from 32 copies of the lowest tops. DFT tried 4 of the lowest paths, and a lower one may exist. Moves between sites and conformers are taken to be faster than the step. One calculator jumped between all these structures, which is the likely cause of any warning on its trajectory's energy.", "known_errors": ["Against 15 barriers of small molecules on Ru, Rh, Ir and NiAl, derived from measurements (three are those of functionals that match molecular beams, one of them RPBE), the mean absolute error was 0.41 eV (46% of the mean size) in rev-vdW-DF2, 0.50 (55%) in r²SCAN+rVV10, 0.35 (39%) in optB88-vdW and 0.16 (18%) in RPBE. On average rev-vdW-DF2 put the 7 from the gas 0.56 eV (77%) too low, the 5 splittings on the surface 0.29 eV (31%) too low and the 3 recombinations 0.28 eV (22%) too high. In rev-vdW-DF2, 29 differences between them of over 0.2 eV (0.87 on average) were 58% off, and 86% had the right sign. So rev-vdW-DF2 missed our pass mark (0.2 eV and 25%, with differences under 50% off and 85% right in sign). RPBE met it. Trends between faces are barely tested. No measured case had a halogen, a precursor or a large ligand, or was on Mo or a silicide.", "In all 26 whole reactions that were checked against tabulated enthalpies (of metal halides, carbonyls and RuO₄), all four methods put the way from the gaseous precursor to the film too far uphill, by a mean 1.6 to 1.9 eV a molecule (47% to 57% of the mean size). Their spread doesn't show this error, and how it's shared among the steps is unknown.", "A random 162 steps were searched again on PET-MAD alone, about three times as hard and from another seed. In rev-vdW-DF2 its top was over 0.1 eV lower (about 14% of a typical barrier) in 24, and that much higher in 11. Only 10 of the lower ones were converged saddles that lead to the products, and those were at most 0.5 eV lower.", "As a test of the program alone, VASP made r²SCAN+rVV10 single points on the same structures for 1099 steps of smaller fragments without spin. Its barriers differed from our DFT code's by a mean 0.004 eV (0.6% of their mean size), and by at most 0.03."], "outcome": "The top is a saddle that was converged on DFT's forces, with a negative curvature along its mode. DFT relaxations from its two sides gave the structures before and after it. Those could stop at 0.05 eV/Å, so either may be a shelf and no true minimum.", "top_above_the_reactants_eV": {"rev-vdW-DF2": 0.77, "r²SCAN+rVV10": 0.72, "optB88-vdW": 0.96, "RPBE": 1.83, "range": "1.11 eV, 104% of their mean size (0.24 eV without RPBE)"}, "reaction_energy_eV": {"rev-vdW-DF2": -0.3, "r²SCAN+rVV10": -0.42, "optB88-vdW": -0.08, "RPBE": 0.74, "range": "1.16 eV, 301% of their mean size (0.34 eV without RPBE)", "signs": "differ, but only by RPBE's"}, "rates": {"about": "By transition-state theory, at kT/h over the highest in free energy of the top and the two sides, with no tunnelling, diffusion or count of equivalent paths. Where two fragments meet, a constant is per site, and is to be multiplied by both coverages. The adsorbate's atoms vibrate harmonically on a rigid slab, with imaginary modes and those under 50 cm⁻¹ raised to that, which understates the entropy of what is loosely bound.", "°C": [200, 300, 400], "forward": {"rev-vdW-DF2_zero_point_change_to_the_top_eV": -0.16, "rev-vdW-DF2_prefactor_over_the_top_at_300_°C_per_s": "3.7e+11", "log10_rate_constant_per_s": {"rev-vdW-DF2": [5.0, 6.1, 7.0], "r²SCAN+rVV10": [5.6, 6.6, 7.4], "optB88-vdW": [3.0, 4.5, 5.6], "RPBE": [-6.3, -3.1, -0.9], "range": [11.9, 9.7, 8.3], "range_without_RPBE": [2.6, 2.1, 1.8]}}, "backward": {"rev-vdW-DF2_zero_point_change_to_the_top_eV": -0.05, "rev-vdW-DF2_prefactor_over_the_top_at_300_°C_per_s": "5.1e+12", "log10_rate_constant_per_s": {"rev-vdW-DF2": [1.8, 3.7, 5.1], "r²SCAN+rVV10": [1.1, 3.2, 4.6], "optB88-vdW": [2.1, 4.0, 5.3], "RPBE": [1.6, 3.6, 5.0], "range": [1.0, 0.8, 0.7], "range_without_RPBE": [1.0, 0.8, 0.7]}}}, "in_rev-vdW-DF2": {"apart": {"Ru(cymene)*": "Ru to 3 Ru", "Ru*": "Ru to 3 Ru", "cymene*": "C to 1 Ru (×5); H to 1 Ru"}, "along_the_path": {"before": {"eV_against_the_top_on_the_structures_mesh": 0.0, "parting_Ru1–C22_Å": 2.25, "bonded": "Ru to 3 Ru; H to 1 Ru; C to 1 Ru (×4)"}, "top": {"eV_against_the_top_on_the_structures_mesh": 0.0, "parting_Ru1–C22_Å": 2.41, "bonded": "Ru to 3 Ru; C to 1 Ru (×4)"}, "after": {"eV_against_the_top_on_the_structures_mesh": -0.97, "parting_Ru1–C22_Å": 4.34, "bonded": "Ru to 3 Ru; C to 1 Ru (×5); H to 1 Ru"}}, "at_the_top": {"bonds_to_the_slab_Å": {"Ru1–Ru(s)": [2.35, 2.39, 2.44], "C7–Ru(s)": [2.2], "C9–Ru(s)": [2.22], "C11–Ru(s)": [2.29], "C24–Ru(s)": [2.23]}, "own_bonds_Å": {"C2–C6": 1.5, "C6–C7": 1.43, "C7–C9": 1.46, "C9–C11": 1.45, "C11–C12": 1.53, "C12–C14": 1.54, "C12–C18": 1.52, "Ru1–C22": 2.41, "C11–C22": 1.47, "C6–C24": 1.44, "C22–C24": 1.46}, "bader_charge_e": -0.4, "bader_charges_e": {"Ru1": 0.01, "C2": -0.02, "C6": -0.07, "C7": -0.11, "C9": -0.12, "C11": -0.08, "C12": 0.08, "C14": 0.02, "C18": 0.01, "C22": -0.14, "C24": -0.12}, "work_function_eV": {"clean": 5.29, "with_it": 4.17}, "d_band_centre_of_the_bonded_atoms_when_clean_eV": -1.46, "largest_move_of_a_slab_atom_Å": 0.18, "wavenumbers_cm-1": "21 55 73 77 84 123 130 165 179 191 202 210 240 260 286 295 334 347 393 425 437 501 521 546 595 655 705 752 796 836 851 863 894 914 936 951 984 1000 1016 1060 1086 1107 1143 1159 1205 1258 1268 1281 1311 1325 1346 1357 1368 1375 1380 1383 1419 1421 1444 1445 1482 2472 2717 2781 2886 2926 2937 2941 2985 2996 3000 3014 3031 3034 3037", "structure_Å": "Ru1 0.00 0.00 1.73; C2 -4.18 3.40 2.63; H3 -3.68 3.59 3.59; H4 -5.25 3.63 2.72; H5 -3.69 4.20 1.98; C6 -3.94 1.98 2.20; C7 -5.05 1.07 2.16; H8 -5.99 1.39 2.64; C9 -4.75 -0.36 2.14; H10 -5.57 -1.02 2.46; C11 -3.42 -0.89 2.34; C12 -3.38 -2.16 3.21; H13 -4.20 -2.81 2.84; C14 -3.71 -1.77 4.66; H15 -3.78 -2.67 5.29; H16 -4.67 -1.23 4.73; H17 -2.93 -1.12 5.08; C18 -2.09 -2.96 3.17; H19 -1.86 -3.36 2.16; H20 -2.17 -3.84 3.84; H21 -1.21 -2.37 3.48; C22 -2.30 0.06 2.45; H23 -1.59 -0.16 3.29; C24 -2.59 1.47 2.26; H25 -1.85 2.18 2.64; Ru(s) -1.41 -0.93 0.03; Ru(s) 1.54 -0.94 0.08; Ru(s) 0.09 1.65 0.06; Ru(s) -5.38 1.48 0.03; Ru(s) -3.99 -0.92 0.12; Ru(s) -2.64 1.53 0.03"}}, "notes": ["Whatever has over nine atoms other than H is in a wider cell than the rest. Each energy is taken against its own cell's clean slab."], "doubts": ["Some of these results are doubtful; see the notes after them."], "notes_on_the_results": {"doubts": ["On a rigid slab the saddle has no imaginary mode, so its lowest one is left out of the rates."]}, "run_times": ["a search for a fragment's poses with the learned potential PET-MAD (125 atoms): 453 s on 16 vCPUs (AMD EPYC).", "a search for a step's saddles with the learned potential PET-MAD, 2 runs (125 atoms): 1,732 to 1,915 s each on 16 vCPUs (AMD EPYC).", "rev-vdW-DF2 search for a saddle and its ends in our DFT code, with the learned potential PET-MAD choosing the steps, 2 runs (125 atoms): 995 to 4,189 s each on 16 vCPUs (AMD EPYC).", "rev-vdW-DF2 relaxation of a slab in our DFT code (100 atoms): 82 s on 16 vCPUs (AMD EPYC).", "rev-vdW-DF2 single point on a slab in our DFT code, with a search for lower electronic states, 3 runs (100 to 125 atoms): 47 to 779 s each on 16 vCPUs (AMD EPYC).", "r²SCAN+rVV10 single point on a slab in our DFT code, with a search for lower electronic states, 2 runs (100 to 125 atoms): 266 to 315 s each on 16 vCPUs (AMD EPYC).", "optB88-vdW single point on a slab in our DFT code, with a search for lower electronic states, 2 runs (100 to 125 atoms): 78 to 100 s each on 16 vCPUs (AMD EPYC).", "RPBE single point on a slab in our DFT code, with a search for lower electronic states, 2 runs (100 to 125 atoms): 54 to 102 s each on 16 vCPUs (AMD EPYC).", "searches for saddles and their ends with a learned potential, and not DFT (125 atoms): 25 s on one shared H100.", "rev-vdW-DF2 force constants of an adsorbate by finite differences in our DFT code, 5 runs (125 atoms): 916 to 1,588 s each on 16 vCPUs (AMD EPYC)."]}